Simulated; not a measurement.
{"formula": "Pd12GaSn3", "space_group": "P4/mmm", "property": "Mössbauer parameters", "of": {"nucleus": "119Sn"}, "method": {"name": "r²SCAN", "program": "dft", "known_error": "In our tests its isomer shifts missed 27 measured ones by 0.12 mm/s on average, and its splittings were typically a quarter off, and too large for tin(II)."}, "notes": ["The parameters are for atoms at rest. Velocities are for the γ ray of 23.87 keV. The splitting has the sign of eQVzz, for the excited level's tabulated quadrupole moment Q of −132 mb (Stone, IAEA, INDC(NDS)-0833, 2021). A site's number counts its element's sites in the structure's order.", "The isomer shift is against CaSnO₃ or SnO₂, from the density at the nucleus by a straight line that is fitted to the measured shifts of 27 sites. How well it ranks similar crystals hasn't been tested.", "Spin–orbit coupling is left out, which can move the gradients at and beside Sn. In our tests it moved some heavy elements' by next to nothing, and Bi's in Bi₂Se₃ by over half."], "caution": "Some of these results are doubtful; see the notes after them.", "structure": {"cell": {"a": 3.986, "c": 15.79}, "sites": [["Pd", "1a", 0, 0, 0], ["Pd", "1b", 0, 0, 0.5], ["Pd", "2g", 0, 0, 0.2463], ["Pd", "4i", 0, 0.5, 0.1185], ["Pd", "4i", 0, 0.5, 0.3729], ["Ga", "1c", 0.5, 0.5, 0], ["Sn", "1d", 0.5, 0.5, 0.5], ["Sn", "2h", 0.5, 0.5, 0.2441]], "relaxed_in": "r²SCAN", "starting_structure": "a calculated one from the Alexandria database"}, "values": {"sites": {"Sn1": {"isomer_shift_mm_per_s": 1.68, "quadrupole_splitting_mm_per_s": 0.02}, "Sn2": {"isomer_shift_mm_per_s": 1.69, "quadrupole_splitting_mm_per_s": -0.03}}, "mean_isomer_shift_mm_per_s": 1.69}, "ground_state": {"method": "r²SCAN", "program": "dft", "energy_above_hull_meV_per_atom": 20, "magnetic_order": "none"}, "notes_on_the_results": {"notes": ["At Sn1, a coarser mesh of k-points changes the quadrupole splitting by 0.01 mm/s.", "So its gradient, in 10²¹ V/m², isn't given as a value: Vzz = −0.26 along c and η = 0.", "At Sn2, a coarser mesh of k-points changes the quadrupole splitting by 0.01 mm/s.", "So its gradient, in 10²¹ V/m², isn't given as a value: Vzz = +0.31 along c and η = 0.", "By Löwdin's projections, Sn1's valence shell holds 1.42 s and 2.48 p electrons, of which the p orbital along the axis of Vzz holds 0.83 electrons, and the two across it 0.82 each on average; Sn2's valence shell holds 1.41 s and 2.47 p electrons, of which the p orbital along the axis of Vzz holds 0.82 electrons, and the two across it 0.83 each on average. These counts move charge from anions to cations, so they compare only between sites with like neighbours, and to about 0.03 electron. In our tests an imbalance of under 0.2 electron followed the gradient poorly. In a few test crystals an s electron was worth about +3.6 mm/s of shift, and a p electron −0.4."]}, "run_times": {"this_property": ["r²SCAN single point with electric field gradients (16 atoms, 726 k-points): 31 s on 16 vCPUs (Intel Xeon).", "r²SCAN single point with electric field gradients (16 atoms, 392 k-points): 65 s on 4 vCPUs (Intel Xeon).", "r²SCAN single point (16 atoms, 864 k-points): 48 s on 16 vCPUs (Intel Xeon).", "Together these used 25 vCPU-minutes."]}}